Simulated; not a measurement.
{"step": "Zr(CH2)(CH3)Cp2* → Zr(CH3)Cp2* + CH2*", "abbreviations": {"Cp": "cyclopentadienyl, C5H5"}, "face": "D0₂₃-ZrAl₃(110)", "about": "Part of a network of reactions for the thermal atomic layer deposition of ZrAl3 on itself. The slab was cut from the crystal at rev-vdW-DF2's lattice (a = 4.007, c = 17.296 Å), and is 8.6 Å thick, with its lowest 57% of atoms held and Al outermost. In rev-vdW-DF2 it had the lowest surface energy of 26 endings of 5 low-index faces that aren't polar, each in its smallest cell, at chemical potentials midway between those of the film's equilibria with its two neighbouring solids. In rev-vdW-DF2's tests of this slab with Cl, CO and an adatom, a finer k-mesh than the energies' moved an energy of adsorption by up to 0.03 eV (1.9%), a wider cell (where the site was the same) by 0.01 eV (0.7%), and more held layers by 0.05 eV (3.6%), where the percentages are of those energies' mean size. The film is taken to be this form of the crystal, though it may grow in another, or be amorphous.", "method": "Plane-wave PAW DFT in our DFT code. rev-vdW-DF2 made the structures and vibrations, from starts that learned potentials proposed, and r²SCAN+rVV10, optB88-vdW and RPBE are single points on those structures. optB88-vdW is close kin to rev-vdW-DF2, so their agreement shows little, and RPBE has no dispersion, so it binds large fragments too weakly. A star marks what is adsorbed. Each fragment is alone in its cell on a clean face, where a film that grows is crowded and rough. Energies are electronic, with no zero-point energy unless they say so. The slab is Al110Zr30, with its lowest 80 atoms held, in a cell of 2.45 nm² by 30 Å, with a dipole correction. Its k-mesh is 2×2 shifted for structures and 2×2 shifted for energies, which are extrapolated from a Gaussian smearing of 0.2 eV. Each energy had a search for lower electronic states. rev-vdW-DF2's also tested for a magnet, and the other methods have spin only where it found one. Wavenumbers are with the slab held still, so by the reduced mass the stretch of a bond to one of its atoms is too low, by up to about half where that atom is much the lighter. Reactants and products are each at their lowest found, and apart, from runs that aren't among those timed here. Atoms count as bonded within 1.22 times the sum of their covalent radii plus 0.1 Å, and hollows of different stacking aren't told apart.", "search": "The learned potential PET-MAD began 18 scans and 40 guesses with the bonds half made, and refined the lowest, which it also tried at 24 other places. Another learned potential climbed from 32 copies of the lowest tops. DFT tried 2 of the lowest paths, and a lower one may exist. Moves between sites and conformers are taken to be faster than the step. One calculator jumped between all these structures, which is the likely cause of any warning on its trajectory's energy.", "known_errors": ["Against 15 barriers of small molecules on Ru, Rh, Ir and NiAl, derived from measurements (three are those of functionals that match molecular beams, one of them RPBE), the mean absolute error was 0.41 eV (46% of the mean size) in rev-vdW-DF2, 0.50 (55%) in r²SCAN+rVV10, 0.35 (39%) in optB88-vdW and 0.16 (18%) in RPBE. On average rev-vdW-DF2 put the 7 from the gas 0.56 eV (77%) too low, the 5 splittings on the surface 0.29 eV (31%) too low and the 3 recombinations 0.28 eV (22%) too high. In rev-vdW-DF2, 29 differences between them of over 0.2 eV (0.87 on average) were 58% off, and 86% had the right sign. So rev-vdW-DF2 missed our pass mark (0.2 eV and 25%, with differences under 50% off and 85% right in sign). RPBE met it. Trends between faces are barely tested. No measured case had a halogen, a precursor or a large ligand, or was on Mo or a silicide.", "In all 26 whole reactions that were checked against tabulated enthalpies (of metal halides, carbonyls and RuO₄), all four methods put the way from the gaseous precursor to the film too far uphill, by a mean 1.6 to 1.9 eV a molecule (47% to 57% of the mean size). Their spread doesn't show this error, and how it's shared among the steps is unknown.", "A random 162 steps were searched again on PET-MAD alone, about three times as hard and from another seed. In rev-vdW-DF2 its top was over 0.1 eV lower (about 14% of a typical barrier) in 24, and that much higher in 11. Only 10 of the lower ones were converged saddles that lead to the products, and those were at most 0.5 eV lower.", "As a test of the program alone, VASP made r²SCAN+rVV10 single points on the same structures for 1099 steps of smaller fragments without spin. Its barriers differed from our DFT code's by a mean 0.004 eV (0.6% of their mean size), and by at most 0.03."], "outcome": "The top is a saddle that was converged on DFT's forces, with a negative curvature along its mode. DFT relaxations from its two sides gave the structures before and after it. Those could stop at 0.05 eV/Å, so either may be a shelf and no true minimum.", "top_above_the_reactants_eV": {"r²SCAN+rVV10": 1.11, "optB88-vdW": 1.16, "RPBE": 0.83}, "reaction_energy_eV": {"rev-vdW-DF2": -0.25, "r²SCAN+rVV10": -0.14, "optB88-vdW": -0.22, "RPBE": -0.07, "range": "0.18 eV, 106% of their mean size (0.11 eV without RPBE)", "signs": "agree"}, "rates": {"about": "By transition-state theory, at kT/h over the highest in free energy of the top and the two sides, with no tunnelling, diffusion or count of equivalent paths. Where two fragments meet, a constant is per site, and is to be multiplied by both coverages. The adsorbate's atoms vibrate harmonically on a rigid slab, with imaginary modes and those under 50 cm⁻¹ raised to that, which understates the entropy of what is loosely bound.", "°C": [200, 300, 400], "forward": {"rev-vdW-DF2_zero_point_change_to_the_top_eV": -0.05, "rev-vdW-DF2_prefactor_over_the_top_at_300_°C_per_s": "1.2e+13", "log10_rate_constant_per_s": {"rev-vdW-DF2": [0.9, 3.1, 4.6], "r²SCAN+rVV10": [1.8, 3.8, 5.2], "optB88-vdW": [1.2, 3.3, 4.8], "RPBE": [4.8, 6.3, 7.3], "range": [3.9, 3.2, 2.7], "range_without_RPBE": [0.9, 0.7, 0.6]}}, "backward": {"rev-vdW-DF2_zero_point_change_to_the_top_eV": -0.03, "rev-vdW-DF2_prefactor_over_the_top_at_300_°C_per_s": "1.5e+13", "log10_rate_constant_per_s": {"rev-vdW-DF2": [-1.8, 0.8, 2.7], "r²SCAN+rVV10": [0.1, 2.5, 4.1], "optB88-vdW": [-1.4, 1.2, 3.0], "RPBE": [3.9, 5.5, 6.7], "range": [5.7, 4.7, 4.0], "range_without_RPBE": [1.9, 1.7, 1.4]}}}, "in_rev-vdW-DF2": {"apart": {"Zr(CH2)(CH3)Cp2*": "Zr to 1 Al; C to 2 Al", "Zr(CH3)Cp2*": "Zr to 2 Al; C to 1 Al", "CH2*": "C to 2 Al"}, "along_the_path": {"before": {"eV_against_the_top_on_the_structures_mesh": -0.76, "parting_Zr1–C2_Å": 2.39, "bonded": "Zr to 1 Al; C to 2 Al; C to 1 Al"}, "top": {"eV_against_the_top_on_the_structures_mesh": 0.0, "parting_Zr1–C2_Å": 3.81, "bonded": "C to 2 Al; C to 1 Al"}, "after": {"eV_against_the_top_on_the_structures_mesh": -0.04, "parting_Zr1–C2_Å": 4.36, "bonded": "C to 2 Al; C to 1 Al"}}, "at_the_top": {"bonds_to_the_slab_Å": {"C2–Al(s)": [2.0, 2.02], "C5–Al(s)": [2.09]}, "own_bonds_Å": {"Zr1–C5": 2.49, "Zr1–H7": 2.27, "Zr1–C9": 2.47, "Zr1–C11": 2.46, "C9–C11": 1.43, "Zr1–C13": 2.48, "C11–C13": 1.43, "Zr1–C15": 2.52, "C13–C15": 1.42, "Zr1–C17": 2.52, "C9–C17": 1.42, "C15–C17": 1.42, "Zr1–C19": 2.51, "Zr1–C21": 2.47, "C19–C21": 1.43, "Zr1–C23": 2.45, "C21–C23": 1.43, "Zr1–C25": 2.48, "C23–C25": 1.43, "Zr1–C27": 2.52, "C19–C27": 1.42, "C25–C27": 1.42}, "bader_charge_e": -1.49, "bader_charges_e": {"Zr1": 1.69, "C2": -1.4, "C5": -0.74, "C9": -0.17, "C11": -0.16, "C13": -0.17, "C15": -0.14, "C17": -0.15, "C19": -0.14, "C21": -0.18, "C23": -0.16, "C25": -0.16, "C27": -0.14}, "work_function_eV": {"clean": 4.21, "with_it": 3.39}, "moment_of_the_cell_μB": 1.01, "largest_move_of_a_slab_atom_Å": 0.17, "wavenumbers_cm-1": "57i 35 43 47 52 56 60 65 112 146 152 173 211 267 273 289 295 335 349 412 436 472 564 591 597 599 602 659 691 725 731 757 769 772 781 802 809 826 827 829 831 860 873 891 895 918 997 999 1002 1003 1046 1051 1053 1056 1111 1112 1245 1247 1293 1322 1343 1348 1350 1355 1356 1417 1419 1420 1421 2822 2930 2990 3004 3071 3095 3102 3124 3125 3137 3140 3144 3145 3156 3161", "structure_Å": "Zr1 0.00 0.00 4.29; C2 -2.07 1.48 1.46; H3 -1.65 2.29 2.08; H4 -2.60 0.75 2.09; C5 1.27 -0.60 2.23; H6 1.73 0.37 2.45; H7 0.16 -0.59 2.10; H8 1.65 -1.46 2.80; C9 -0.53 2.35 4.82; H10 -1.51 2.76 4.58; C11 -0.16 1.72 6.04; H12 -0.81 1.56 6.90; C13 1.22 1.36 5.97; H14 1.81 0.89 6.75; C15 1.71 1.81 4.71; H16 2.72 1.69 4.34; C17 0.64 2.42 4.00; H18 0.68 2.82 2.99; C19 -0.66 -2.42 4.19; H20 -0.06 -3.13 3.62; C21 -0.45 -2.07 5.56; H22 0.29 -2.49 6.23; C23 -1.46 -1.12 5.91; H24 -1.61 -0.69 6.89; C25 -2.27 -0.88 4.75; H26 -3.13 -0.22 4.69; C27 -1.77 -1.70 3.70; H28 -2.15 -1.73 2.68; Al(s) -0.87 0.77 0.04; Al(s) -3.37 2.28 0.13; Al(s) 1.56 -0.74 0.16"}}, "notes": ["Whatever has over nine atoms other than H is in a wider cell than the rest. Each energy is taken against its own cell's clean slab."], "run_times": ["a search for a fragment's poses with the learned potential PET-MAD (168 atoms): 1,868 s on 16 vCPUs (AMD EPYC).", "a search for a step's saddles with the learned potential PET-MAD (168 atoms): 2,945 s on 16 vCPUs (AMD EPYC).", "rev-vdW-DF2 search for a saddle and its ends in our DFT code, with the learned potential PET-MAD choosing the steps, 2 runs (168 atoms): 515 to 2,872 s each on 16 vCPUs (AMD EPYC).", "rev-vdW-DF2 relaxation of a slab in our DFT code (140 atoms): 65 s on 16 vCPUs (AMD EPYC).", "rev-vdW-DF2 single point on a slab in our DFT code, with a search for lower electronic states, 3 runs (140 to 168 atoms): 97 to 773 s each on 16 vCPUs (AMD EPYC, Intel Xeon).", "r²SCAN+rVV10 single point on a slab in our DFT code, with a search for lower electronic states, 2 runs (140 to 168 atoms): 175 to 1,144 s each on 16 vCPUs (AMD EPYC, Intel Xeon).", "optB88-vdW single point on a slab in our DFT code, with a search for lower electronic states, 2 runs (140 to 168 atoms): 56 to 376 s each on 16 vCPUs (AMD EPYC).", "RPBE single point on a slab in our DFT code, with a search for lower electronic states, 2 runs (140 to 168 atoms): 41 to 262 s each on 16 vCPUs (AMD EPYC).", "searches for saddles and their ends with a learned potential, and not DFT (168 atoms): 33 s on one shared H100.", "rev-vdW-DF2 force constants of an adsorbate by finite differences in our DFT code, 5 runs (168 atoms): 2,299 to 6,523 s each on 16 vCPUs (AMD EPYC, Intel Xeon)."]}